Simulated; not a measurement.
{"formula": "Ca3IrC4", "space_group": "C2/m", "property": "electric field gradients and quadrupole couplings", "method": {"name": "r²SCAN", "program": "dft", "known_error": "These runs use's own PAW data, which differ from the ground state's."}, "notes": ["The gradients are for atoms at rest. Vzz is the tensor's principal value of largest size. A coupling is the size of eQVzz/h, for the isotope's tabulated quadrupole moment Q (Stone, IAEA, INDC(NDS)-0833, 2021). A site's number counts its element's sites in the structure's order.", "Spin–orbit coupling is left out, which can move the gradients at and beside Ir. In our tests it moved some heavy elements' by next to nothing, and Bi's in Bi₂Se₃ by over half."], "caution": "Some of these results are doubtful; see the notes after them.", "values": {"sites": {"Ca1": {"Vzz_1e21_V_per_m2": 5.47, "asymmetry": 0.81, "isotope": "43Ca", "quadrupole_coupling_size_MHz": 5.4, "highest_NQR_line_MHz": 1.08}, "Ca2": {"Vzz_1e21_V_per_m2": -3.87, "asymmetry": 0.44, "isotope": "43Ca", "quadrupole_coupling_size_MHz": 3.82, "highest_NQR_line_MHz": 0.802}, "Ir": {"Vzz_1e21_V_per_m2": -63.7, "asymmetry": 0.14, "Vzz_axis": "towards a neighbouring C", "isotope": "191Ir", "quadrupole_coupling_size_MHz": 1257, "highest_NQR_line_MHz": 631}, "C1": {"Vzz_1e21_V_per_m2": -5.01, "asymmetry": 0.13}, "C2": {"Vzz_1e21_V_per_m2": -5.06, "asymmetry": 0.05}}}, "structure": {"cell": {"a": 15.424, "b": 3.635, "c": 4.753, "beta": 104.25}, "sites": [["Ca", "2a", 0, 0, 0], ["Ca", "4i", 0.1687, 0, 0.7116], ["Ir", "2d", 0, 0.5, 0.5], ["C", "4i", 0.3383, 0, 0.827], ["C", "4i", 0.3988, 0, 0.6813]], "relaxed_in": "r²SCAN", "starting_structure": "a calculated one from the Alexandria database"}, "ground_state": {"method": "r²SCAN", "program": "dft", "energy_above_hull_meV_per_atom": 32, "magnetic_order": "none"}, "notes_on_the_results": {"notes": ["By Löwdin's projections in the DFT code, Ir's d orbitals hold 8.02 electrons, and dxy + dx²−y² − (dxz + dyz)/2 − dz² is +0.66, with z along the axis of Vzz. These counts move charge from anions to cations, so they compare only between sites with like neighbours, and to about 0.03 electron. A positive imbalance makes Vzz more positive, but uneven p orbitals, which aren't counted, often outweigh it.", "The gradient at Ir is less sure than the known error says.", "At Ca1, Ca2, C1 and C2, a coarser mesh of k-points may change the gradient by up to a quarter, or by 0.04 × 10²¹ V/m² where it is small.", "Where the asymmetry is near 1, Vzz's sign and axis say little."]}, "run_times": {"this_property": ["r²SCAN single point with electric field gradients (8 atoms, 3,240 k-points): 2.0 min on 4 vCPUs (Intel Xeon).", "r²SCAN single point with electric field gradients on a coarser k-mesh as a check (8 atoms, 1,568 k-points): 97 s on 4 vCPUs (Intel Xeon).", "r²SCAN single point (8 atoms, 825 k-points): 14 s on 16 vCPUs (Intel Xeon).", "Together these used 18 vCPU-minutes."]}}